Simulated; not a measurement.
{"formula": "FeCo15Ni4", "space_group": "P4/mmm", "property": "magnetic ground state among collinear orders", "method": {"name": "r²SCAN", "program": "dft", "known_error": "On metals of V to Ni other than oxides and halides in our tests, it told rightly whether a magnet has a net moment or is an antiferromagnet in 82 of 96, made strong magnets' net moments 14% too large on average, and gave moments to 13 of 22 that have no magnetic order. Its competing phases and elements may have used any of our builds. Put on one zero, their energies agreed within 0.13 meV per atom in nine of ten, but about one magnetic run in fifty ended in another state."}, "notes": ["The moments are spins alone, and a site's is that within a sphere whose radius is about 0.4 of its atom's shortest bond.", "A label such as Co1 counts that element's sites, in the structure's order.", "Moments that are too large can reverse the polarisation's sign, as they do in iron.", "r²SCAN puts the magnetic metals Cr, Fe and Co too low in energy beside many of their compounds, so one that has been made can seem unstable, most of all where that element is among its competing phases.", "In our tests r²SCAN made most magnetic metals' net moments too large, a few by over half. A weak moment can be several times too large, and even a large one may not be real."], "caution": "Some of these results are doubtful; see the notes after them.", "values": {"magnetic_order": "ferromagnetic", "kind_of_order_is_decided_in_this_method": true, "net_moment_μB_per_formula_unit": 33.33, "magnetisation_T": 1.8, "site_moments_μB": {"Fe": 2.91, "Co1": 1.94, "Co2": 2.0, "Co3": 1.98, "Co4": 1.99, "Co5": 1.96, "Co6": 1.99, "Ni1": 0.73, "Ni2": 0.7}, "spin_polarisation_at_fermi_level_percent": -70, "list_of_orders": [{"order": "parallel spins", "energy_meV_per_magnetic_atom": 0}, {"order": "spins opposed in none of the Co3–Co5 pairs at 2.46 Å, none of the Co4–Co6 pairs at 2.47 Å, none of the Co2–Co4 pairs at 2.47 Å, all of the Co1–Fe pairs at 2.48 Å and none of the Co5–Fe pairs at 2.52 Å", "energy_meV_per_magnetic_atom": 45}, {"order": "Co opposed to Fe (spins opposed in none of the Co3–Co5 pairs at 2.46 Å, none of the Co4–Co6 pairs at 2.47 Å, none of the Co2–Co4 pairs at 2.47 Å, all of the Co1–Fe pairs at 2.48 Å and all of the Co5–Fe pairs at 2.52 Å)", "energy_meV_per_magnetic_atom": 64}, {"order": "spins opposed in all of the Co3–Co5 pairs at 2.46 Å, none of the Co4–Co6 pairs at 2.47 Å, none of the Co2–Co4 pairs at 2.47 Å, none of the Co1–Fe pairs at 2.48 Å and none of the Co5–Fe pairs at 2.52 Å", "energy_meV_per_magnetic_atom": 75}]}, "structure": {"cell": {"a": 3.501, "c": 17.591}, "sites": [["Fe", "1a", 0, 0, 0], ["Co", "1c", 0.5, 0.5, 0], ["Co", "2e", 0, 0.5, 0.5], ["Co", "2h", 0.5, 0.5, 0.2019], ["Co", "2h", 0.5, 0.5, 0.4003], ["Co", "4i", 0, 0.5, 0.1033], ["Co", "4i", 0, 0.5, 0.3013], ["Ni", "2g", 0, 0, 0.201], ["Ni", "2g", 0, 0, 0.4009]], "relaxed_in": "r²SCAN", "starting_structure": "a calculated one from the Alexandria database"}, "ground_state": {"method": "r²SCAN", "program": "dft", "energy_above_hull_meV_per_atom": 37}, "notes_on_the_results": {"notes": ["By their coarse meshes of k-points, the list's energies can be several meV off.", "The polarisation is averaged over about 0.1 eV, and is negative since it favours the minority spin.", "This is the lowest state found from 51 collinear starts. The list's distances and energies, per Fe or Co or Ni atom, are from rougher runs with fewer k-points, on the structure relaxed from parallel spins. The list leaves out further states, from +77 up."]}}